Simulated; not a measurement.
{"material": "amorphous Pb₄₅Nb₂₇Zr₂₀Bi₈ oxide", "nominal_atomic_percent": {"Bi": 3.02, "Nb": 10.21, "O": 62.19, "Pb": 17.01, "Zr": 7.56}, "how_its_cells_were_made": "The learned potential PET-MAD-S 1.6 cooled 6 melts of about 100 atoms (starting temperature 4000 to 4400 K) at 87 to 97 K/ps, with its pressure corrected to DFT's, to 45% of their starting temperature, and then to 300 K in a few ps. VASP, in r²SCAN+rVV10 without spin, then relaxed each glass's atoms and volume at 0 K. Springs kept the hot anions from pairing. So fast a quench leaves more disorder than a real glass has, and the composition may really crystallise or unmix.", "cells": 6, "density": {"method": "The volume that VASP's r²SCAN+rVV10 gave after the learned potential's quench.", "known_error": "It was 4% from the measured density (root mean square) in 45 oxide glasses and dense films.", "caution": "Some of these results are doubtful; see the notes after them.", "g_per_cm3": 6.62, "notes_on_the_results": {"caution": ["In cell 1, 11% of the volume lies over 2.2 Å from any atom, where another cell of this glass has 2%. Such holes can put the density, the conductivity and the dielectric constants far under a dense film's."]}}, "thermal_conductivity": {"method": "Calculated by the harmonic theory of Allen and Feldman, in r²SCAN+rVV10 without spin, by our plane-wave PAW DFT code. That relaxed each cell's atoms again at its volume, to 0.003 eV/Å, and found its force constants by perturbation theory, at 500 eV and Γ. They were interpolated to 4×4×4 wavevectors, with the long-ranged forces of the Born charges. A mode's diffusivity sums its couplings to the others by the heat flux, and we gave that sum's delta function a Gaussian's standard deviation of 0.85 to 0.92 meV, which is four spacings of the lower half of the modes. The modes have Bose–Einstein statistics, and the structure is frozen at every temperature. Anharmonicity, the long free paths of sound waves, any electrons' heat and a film's interfaces are left out.", "known_error": "It usually reads low, and it failed its check on films. For about 55 bulk oxide glasses at room temperature, it gave a median 0.8 of the measured value, and 0.65 to 1.1 for eight in ten. About a quarter of those were measured as diffusivities, which we multiplied by our own heat capacities. For 19 oxide and nitride films the median was 0.8 too, but that range was 0.5 to 1.6, and it predicted the changes between one laboratory's films no better than assuming none. In–Zn and In–Ga–Zn oxides read 0.45 to 0.75, and no oxide of Hf or Zr could be checked. Other temperatures are nearly unchecked, and the cold values can be much lower still, as Si₃N₄'s was at 100 K.", "numerical_tests": "In tests on three to fourteen oxide cells each, other k-points, a higher cutoff or HSE06 moved the value at 300 K by under 2%. Twice the atoms moved Al₂O₃'s by 2%, and SiO₂'s by −1 ± 8%. VASP's force constants, with our own sum, agreed within 3% in two cells.", "cautions": ["Some of these results are doubtful; see the notes after them."], "at_300_k_w_per_m_k": 0.487, "its_standard_error_over_the_cells": 0.03, "by_cell_at_300_k_w_per_m_k": {"1": 0.371, "2": 0.48, "3": 0.506, "4": 0.546, "5": 0.498, "6": 0.524}, "thermal_diffusivity_at_300_k_mm2_per_s": 0.248, "by_temperature_w_per_m_k": {"100 K": 0.258, "150 K": 0.346, "200 K": 0.41, "250 K": 0.455, "300 K": 0.487, "400 K": 0.527, "500 K": 0.549, "600 K": 0.563}, "notes_on_the_results": {"cautions": ["In cells 1, 2 and 6, some interpolated modes away from Γ are imaginary, and are left out."]}}, "minimum_thermal_conductivity": {"method": "Cahill and Pohl's formula, for comparison, with the speeds of sound from Voigt's averages of VASP's r²SCAN+rVV10 elastic constants. For those a learned potential proposed how the ions follow a strain.", "known_error": "For about 75 oxides and nitrides, the value at 300 K was a median 1.0 times the measured one, and 0.7 to 1.6 for eight in ten. Such cells' Young's moduli average about a fifth under the measured ones, so the speeds are probably a tenth low.", "longitudinal_and_transverse_speeds_km_per_s": [3.15, 1.69], "at_300_k_w_per_m_k": 0.54, "at_high_temperature_w_per_m_k": 0.56}, "thermodynamics": {"method": "Our harmonic sums over the same r²SCAN+rVV10 modes of our DFT code, at constant volume.", "known_error": "They weren't checked against measurements. They leave out anharmonicity, expansion, the glass transition and the configurational entropy.", "heat_capacity_j_per_g_k": {"100 K": 0.153, "150 K": 0.207, "200 K": 0.247, "250 K": 0.275, "300 K": 0.296, "400 K": 0.322, "500 K": 0.336, "600 K": 0.345}, "vibrational_entropy_at_300_k_j_per_k_and_mole_of_atoms": 26.1, "zero_point_energy_mev_per_atom": 57.2}, "vibrations": {"method": "Our sums over the same harmonic r²SCAN+rVV10 modes and Allen–Feldman diffusivities of our DFT code, with the cells pooled. A participation ratio is 1 where all atoms share a mode's energy equally.", "known_error": "They weren't checked against measurements. In four cells of various glasses, VASP's wavenumbers agreed within about 5 cm⁻¹ (root mean square). So small a cell describes the lowest band poorly, and overstates a localised mode's participation ratio.", "columns": ["per cent of the modes", "their mean diffusivity in mm²/s", "per cent of the conductivity at 300 K", "their mean participation ratio at Γ", "per cent of the infrared intensity at Γ, by the Born charges of every cell"], "by_wavenumber_per_cm": {"0 to 50": [7.0, 0.351, 12.3, 0.16, 0.4], "50 to 100": [13.8, 0.234, 16.0, 0.21, 2.3], "100 to 150": [9.5, 0.219, 10.1, 0.35, 3.7], "150 to 200": [8.7, 0.233, 9.6, 0.37, 4.0], "200 to 250": [8.5, 0.25, 9.6, 0.34, 5.8], "250 to 300": [7.9, 0.258, 8.9, 0.35, 8.6], "300 to 350": [7.3, 0.251, 7.5, 0.32, 10.6], "350 to 400": [6.4, 0.24, 5.9, 0.28, 8.9], "400 to 450": [5.8, 0.236, 4.9, 0.25, 9.7], "450 to 500": [4.9, 0.219, 3.6, 0.2, 7.7], "500 to 550": [4.4, 0.254, 3.4, 0.19, 10.0], "550 to 600": [3.8, 0.265, 2.8, 0.2, 8.4], "600 to 650": [2.8, 0.269, 1.9, 0.19, 5.8], "650 to 700": [2.6, 0.267, 1.6, 0.2, 6.1], "700 to 750": [2.4, 0.297, 1.4, 0.18, 3.7], "750 to 800": [1.8, 0.16, 0.5, 0.1, 2.4], "800 to 850": [1.9, 0.058, 0.2, 0.07, 1.5], "850 to 900": [0.6, 0.028, 0.0, 0.03, 0.5]}}, "dielectric_response": {"method": "Perturbation theory in r²SCAN+rVV10 by our DFT code, on a shifted 2×2×2 mesh, with the ions' part from the harmonic modes at Γ. One soft mode can dominate that part in a cell, so these are medians over every cell.", "known_error": "These weren't themselves checked against measurements. In 356 oxide cells both constants were a median 2% above those of a method in VASP, whose static constant erred by about 25% against measured oxides. That one was 1.6 to 1.8 times too high for five of nine films with much La or Zr, and only 0.4 to 0.6 of the four highest measured constants, those of Nb₂O₅, SrTa₂O₆, LaLuO₃ and a bismuth borate.", "electronic_dielectric_constant": 4.65, "static_dielectric_constant": 24.1, "mean_born_charges_e": {"Bi": 3.88, "Nb": 5.49, "O": -2.58, "Pb": 3.09, "Zr": 5.14}}, "run_times": ["r²SCAN+rVV10 relaxation, perturbation theory with a field and Allen–Feldman sums in our DFT code, 6 runs (97 to 104 atoms): 738 to 966 s each on 16 vCPUs (AMD EPYC)."]}